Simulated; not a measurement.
{"formula": "RbPtOsO6", "space_group": "Imma", "property": "plasma frequency and Fermi velocity", "method": {"name": "r²SCAN", "program": "The DFT code and BoltzTraP2 26.3.1", "known_error": "In our tests on 28 metals, its plasma frequencies missed the measured ones by 13% in the median and were mostly too high, most of all in the magnets Fe and FeSn, at 1.7 and 2.6 times the measured."}, "notes": ["BoltzTraP2 interpolated the bands from 343 irreducible k-points. The sums over the Fermi surface are at 300 K, without spin–orbit coupling. The plasma frequency is Drude's, unscreened. All electrons are taken to have one mean free path λ, which isn't calculated. Correlations that make electrons heavier are left out.", "These are the figures of the magnetic order that is given, and can change much with that order.", "The remaining notes are on the crystal's structure and ground state.", "Without a U, r²SCAN can turn an insulating oxide or halide with moments into a metal.", "r²SCAN can give a metal moments that are too large, or that the real one lacks, and can choose the wrong order."], "caution": "The crystal's structure or ground state is in some doubt; see the notes after the results.", "values": {"plasma_frequency_eV": 2.15, "rms_fermi_velocity_1e5_m_per_s": 2.57, "resistivity_times_mean_free_path_1e-16_ohm_m2": 29.5, "lowest_plasma_frequency_eV": 1.5, "highest_plasma_frequency_eV": 2.72, "resistivity_times_mean_free_path_along_best_axis_1e-16_ohm_m2": 17.7, "resistivity_times_mean_free_path_along_worst_axis_1e-16_ohm_m2": 53.1, "spin_polarisation_of_current_percent": -21}, "structure": {"cell": {"a": 7.039, "b": 7.231, "c": 10.043}, "sites": [["Rb", "4e", 0, 0.25, 0.6299], ["Pt", "4c", 0.25, 0.25, 0.25], ["Os", "4a", 0, 0, 0], ["O", "4e", 0, 0.25, 0.3359], ["O", "4e", 0, 0.25, 0.954], ["O", "16j", 0.189, 0.0414, 0.1274]], "relaxed_in": "r²SCAN", "starting_structure": "a calculated one from the Alexandria database"}, "ground_state": {"method": "r²SCAN", "program": "dft", "energy_above_hull_meV_per_atom": 47, "magnetic_order": "ferromagnetic", "kind_of_order_is_decided_in_this_method": false}, "notes_on_the_results": {"notes": ["The plasma frequency is 2.72 eV along b, 2.05 along a and 1.50 along c, with a root mean square of 2.15.", "The resistivity times λ is 17.7 × 10⁻¹⁶ Ω m² along b, 38.2 along a and 53.1 along c, with a harmonic mean of 29.5.", "The mean plasma frequency is 1.35 eV for the majority spin and 1.67 eV for the minority spin, which add in squares. In these sums the two spins have 0.16 and 0.22 states per eV and atom, with root-mean-square velocities of 2.50 and 2.62 × 10⁵ m/s. With one relaxation time, the current's spin polarisation is 21%, in favour of the minority spin.", "The remaining notes are on the crystal's structure and ground state.", "The magnetic order is undecided, since the lowest states are too close to rank with confidence."]}, "run_times": {"this_property": ["r²SCAN single point with band energies, 5 runs (18 atoms, 384 k-points, spin-polarised): from 24 s (bands at 140 k-points) to 90 s (bands at 58 k-points) on 16 vCPUs, summing to 5.2 min.", "BoltzTraP2, band interpolation and Boltzmann transport, 3 runs (18 atoms): from 5 s (11 bands, 58 irreducible k-points) to 7 s (10 bands, 343 irreducible k-points) on 4 vCPUs (AMD EPYC), summing to 17 s.", "Together these used 84 vCPU-minutes."]}}